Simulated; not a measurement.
{"step": "Al(Me-amd)(CH3)* → Al(CH3)* + Me-amd*", "abbreviations": {"Me-amd": "N,N'-dimethylacetamidinate, C4H9N2"}, "face": "Ru(10-15)", "about": "Part of a network of reactions for the thermal atomic layer deposition of Ru on itself. The slab was cut from the crystal at rev-vdW-DF2's lattice (a = 2.711, c = 4.276 Å), and is 7.2 Å thick, with its lowest 50% of atoms held. It has narrow (0001) terraces, between steps of both close-packed sorts. In rev-vdW-DF2's tests of this slab with Cl, CO and an adatom, a finer k-mesh than the energies' moved an energy of adsorption by up to 0.01 eV (0.6%), a wider cell (where the site was the same) by 0.01 eV (0.6%), and more held layers by 0.13 eV (7.0%), where the percentages are of those energies' mean size.", "method": "Plane-wave PAW DFT in our DFT code. rev-vdW-DF2 made the structures and vibrations, from starts that learned potentials proposed, and r²SCAN+rVV10, optB88-vdW and RPBE are single points on those structures. optB88-vdW is close kin to rev-vdW-DF2, so their agreement shows little, and RPBE has no dispersion, so it binds large fragments too weakly. A star marks what is adsorbed. Each fragment is alone in its cell on a clean face, where a film that grows is crowded and rough. Energies are electronic, with no zero-point energy unless they say so. The slab is Ru80, with its lowest 40 atoms held, in a cell of 1.35 nm² by 25 Å, with a dipole correction. Its k-mesh is 2×2 shifted for structures and 3×3 for energies, which are extrapolated from a Gaussian smearing of 0.2 eV. Each energy had a search for lower electronic states. rev-vdW-DF2's also tested for a magnet, and the other methods have spin only where it found one. Wavenumbers are with the slab held still, so by the reduced mass the stretch of a bond to one of its atoms is too low, by up to about half where that atom is much the lighter. Reactants and products are each at their lowest found, and apart, from runs that aren't among those timed here. Atoms count as bonded within 1.22 times the sum of their covalent radii plus 0.1 Å, and hollows of different stacking aren't told apart.", "search": "The learned potential PET-MAD began 32 scans, and refined the lowest, which it also tried at 24 other places. Another learned potential climbed from 32 copies of the lowest tops. DFT tried 3 of the lowest paths, and a lower one may exist. Moves between sites and conformers are taken to be faster than the step. One calculator jumped between all these structures, which is the likely cause of any warning on its trajectory's energy.", "known_errors": ["Against 15 barriers of small molecules on Ru, Rh, Ir and NiAl, derived from measurements (three are those of functionals that match molecular beams, one of them RPBE), the mean absolute error was 0.41 eV (46% of the mean size) in rev-vdW-DF2, 0.50 (55%) in r²SCAN+rVV10, 0.35 (39%) in optB88-vdW and 0.16 (18%) in RPBE. On average rev-vdW-DF2 put the 7 from the gas 0.56 eV (77%) too low, the 5 splittings on the surface 0.29 eV (31%) too low and the 3 recombinations 0.28 eV (22%) too high. In rev-vdW-DF2, 29 differences between them of over 0.2 eV (0.87 on average) were 58% off, and 86% had the right sign. So rev-vdW-DF2 missed our pass mark (0.2 eV and 25%, with differences under 50% off and 85% right in sign). RPBE met it. Trends between faces are barely tested. No measured case had a halogen, a precursor or a large ligand, or was on Mo or a silicide.", "In all 26 whole reactions that were checked against tabulated enthalpies (of metal halides, carbonyls and RuO₄), all four methods put the way from the gaseous precursor to the film too far uphill, by a mean 1.6 to 1.9 eV a molecule (47% to 57% of the mean size). Their spread doesn't show this error, and how it's shared among the steps is unknown.", "A random 162 steps were searched again on PET-MAD alone, about three times as hard and from another seed. In rev-vdW-DF2 its top was over 0.1 eV lower (about 14% of a typical barrier) in 24, and that much higher in 11. Only 10 of the lower ones were converged saddles that lead to the products, and those were at most 0.5 eV lower.", "As a test of the program alone, VASP made r²SCAN+rVV10 single points on the same structures for 1099 steps of smaller fragments without spin. Its barriers differed from our DFT code's by a mean 0.004 eV (0.6% of their mean size), and by at most 0.03."], "outcome": "On the lowest proposed path DFT found no saddle, and its start relaxed straight to the products. The top is no stationary point: DFT relaxed it with its reacting coordinates held where PET-MAD's path was highest, and with springs on any other bond within the adsorbate that was about to part.", "top_above_the_reactants_eV": {"rev-vdW-DF2": 0.05, "r²SCAN+rVV10": 0.08, "optB88-vdW": 0.03, "RPBE": -0.05, "range": "0.13 eV, of values near zero (0.05 eV without RPBE)"}, "reaction_energy_eV": {"rev-vdW-DF2": -0.37, "r²SCAN+rVV10": -0.41, "optB88-vdW": -0.38, "RPBE": -0.57, "range": "0.20 eV, 46% of their mean size (0.04 eV without RPBE)", "signs": "agree"}, "rates": {"about": "By transition-state theory, at kT/h over the highest in free energy of the top and the two sides, with no tunnelling, diffusion or count of equivalent paths. Where two fragments meet, a constant is per site, and is to be multiplied by both coverages. The adsorbate's atoms vibrate harmonically on a rigid slab, with imaginary modes and those under 50 cm⁻¹ raised to that, which understates the entropy of what is loosely bound.", "°C": [200, 300, 400], "forward": {"rev-vdW-DF2_zero_point_change_to_the_top_eV": 0.01, "rev-vdW-DF2_prefactor_over_the_top_at_300_°C_per_s": "6.3e+12", "log10_rate_constant_per_s": {"rev-vdW-DF2": [12.2, 12.3, 12.4], "r²SCAN+rVV10": [11.8, 12.0, 12.1], "optB88-vdW": [12.3, 12.4, 12.5], "RPBE": [13.0, 13.1, 13.1], "range": [1.2, 1.1, 1.0], "range_without_RPBE": [0.5, 0.4, 0.4]}}, "backward": {"rev-vdW-DF2_zero_point_change_to_the_top_eV": 0.02, "rev-vdW-DF2_prefactor_over_the_top_at_300_°C_per_s": "4.3e+11", "log10_rate_constant_per_s": {"rev-vdW-DF2": [7.0, 7.8, 8.3], "r²SCAN+rVV10": [6.2, 7.1, 7.8], "optB88-vdW": [7.0, 7.8, 8.4], "RPBE": [5.7, 6.8, 7.6], "range": [1.3, 1.0, 0.8], "range_without_RPBE": [0.8, 0.7, 0.6]}}}, "in_rev-vdW-DF2": {"apart": {"Al(Me-amd)(CH3)*": "Al to 5 Ru; C to 1 Ru; N to 2 Ru", "Al(CH3)*": "Al to 5 Ru", "Me-amd*": "N to 1 Ru (×2)"}, "along_the_path": {"top": {"eV_against_the_top_on_the_structures_mesh": 0.0, "parting_Al1–N10_Å": 2.26, "bonded": "Al to 5 Ru; N to 1 Ru (×2)"}, "after": {"eV_against_the_top_on_the_structures_mesh": -0.14, "parting_Al1–N10_Å": 3.03, "bonded": "Al to 5 Ru; N to 1 Ru (×2)"}}, "at_the_top": {"bonds_to_the_slab_Å": {"Al1–Ru(s)": [2.65, 2.68, 2.72, 2.73, 2.81], "N10–Ru(s)": [2.1], "N16–Ru(s)": [2.08]}, "own_bonds_Å": {"Al1–C2": 1.99, "Al1–N10": 2.26, "C6–N10": 1.47, "N10–C11": 1.37, "C11–C12": 1.5, "C11–N16": 1.32, "N16–C17": 1.46}, "bader_charge_e": 0.65, "bader_charges_e": {"Al1": 1.86, "C2": -0.68, "C6": 0.31, "N10": -1.2, "C11": 0.98, "C12": 0.02, "N16": -1.12, "C17": 0.33}, "work_function_eV": {"clean": 4.87, "with_it": 3.83}, "d_band_centre_of_the_bonded_atoms_when_clean_eV": -1.45, "largest_move_of_a_slab_atom_Å": 0.07, "wavenumbers_cm-1": "19 46 75 88 93 109 115 147 152 165 184 198 220 238 250 267 327 355 401 519 546 589 613 621 655 798 947 1000 1018 1068 1085 1097 1127 1137 1146 1320 1350 1369 1379 1395 1400 1403 1413 1420 1435 1441 1454 1491 2847 2902 2915 2933 2944 2964 2976 2983 2990 3010 3021 3055", "structure_Å": "Al1 0.00 0.00 0.79; C2 -1.01 0.22 2.49; H3 -1.18 -0.76 2.97; H4 -1.99 0.68 2.32; H5 -0.44 0.86 3.19; C6 1.58 -2.08 2.65; H7 2.54 -2.57 2.90; H8 1.00 -2.77 2.02; H9 1.01 -1.92 3.58; N10 1.79 -0.83 1.91; C11 2.20 0.27 2.60; C12 2.60 0.15 4.04; H13 1.73 0.27 4.71; H14 3.05 -0.83 4.25; H15 3.33 0.93 4.31; N16 2.20 1.44 1.97; C17 2.47 2.66 2.72; H18 1.99 2.65 3.71; H19 2.05 3.52 2.17; H20 3.55 2.85 2.83; Ru(s) 0.04 -1.35 -1.48; Ru(s) -0.26 1.39 -1.49; Ru(s) -2.35 -0.23 -0.73; Ru(s) 2.34 -1.07 -0.10; Ru(s) 2.01 1.61 -0.09"}}, "notes": ["Another path has a saddle in rev-vdW-DF2, at +0.24 eV from this top.", "In RPBE the top lies below the reactants or the products, so the barrier is only the rise to the higher of those."], "run_times": ["a search for a fragment's poses with the learned potential PET-MAD (100 atoms): 1,042 s on 16 vCPUs (Intel Xeon).", "a search for a step's saddles with the learned potential PET-MAD (100 atoms): 950 s on 16 vCPUs (AMD EPYC).", "rev-vdW-DF2 search for a saddle and its ends in our DFT code, with the learned potential PET-MAD choosing the steps (100 atoms): 1,736 s on 16 vCPUs (Intel Xeon).", "rev-vdW-DF2 relaxation of a slab in our DFT code (80 atoms): 45 s on 16 vCPUs (AMD EPYC).", "rev-vdW-DF2 single point on a slab in our DFT code, with a search for lower electronic states, 3 runs (80 to 100 atoms): 31 to 474 s each on 16 vCPUs (AMD EPYC).", "r²SCAN+rVV10 single point on a slab in our DFT code, with a search for lower electronic states, 2 runs (80 to 100 atoms): 170 to 755 s each on 16 vCPUs (AMD EPYC, Intel Xeon).", "optB88-vdW single point on a slab in our DFT code, with a search for lower electronic states, 2 runs (80 to 100 atoms): 45 to 260 s each on 16 vCPUs (AMD EPYC, Intel Xeon).", "RPBE single point on a slab in our DFT code, with a search for lower electronic states, 2 runs (80 to 100 atoms): 39 to 185 s each on 16 vCPUs (AMD EPYC, Intel Xeon).", "searches for saddles and their ends with a learned potential, and not DFT (100 atoms): 35 s on one shared H100.", "rev-vdW-DF2 force constants of an adsorbate by finite differences in our DFT code, 4 runs (100 atoms): 667 to 2,135 s each on 16 vCPUs (AMD EPYC, Intel Xeon)."]}